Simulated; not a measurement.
{"formula": "BaCaIn2Cl6", "space_group": "R3", "property": "spin–orbit splittings at the band edges", "method": {"name": "r²SCAN with spin–orbit coupling", "program": "dft", "known_error": "In our tests on 11 semiconductors with no atom heavier than tellurium, r²SCAN's split-off energies were typically 5% under the measured ones (in Carrier and Wei, arXiv:cond-mat/0403409), while its gaps are usually too narrow, and its spin splittings have had only one test against measurement (Sakano et al., arXiv:1205.3005)."}, "notes": ["The bands, and so the gap, were made self-consistent with spin–orbit coupling, with no atom moved.", "Coordinates of k are in the reciprocal axes of the conventional cell.", "The remaining notes are on the crystal's structure and ground state.", "The gap of a halide in r²SCAN+rVV10 is typically 25 to 35% too narrow, by our tests."], "caution": "The crystal's structure or ground state is in some doubt; see the notes after the results.", "values": {"r²SCAN_gap_without_the_coupling_eV": 3.56, "r²SCAN_gap_with_the_coupling_eV": 3.52, "valence_top_at": "zone-boundary point k = (0, 0, 1.5)", "conduction_bottom_at": "near k = (0.54, −0.43, 0.89)", "valence_spin_splitting_meV": 0, "valence_spin_splitting_coefficient_α_eV_Å": "under 0.05", "conduction_spin_splitting_meV": 38, "conduction_spin_splitting_coefficient_α_eV_Å": 0.25}, "structure": {"cell": {"a": 7.941, "c": 16.888}, "sites": [["Ba", "3a", 0, 0, 0], ["Ca", "3a", 0, 0, 0.4811], ["In", "3a", 0, 0, 0.2446], ["In", "3a", 0, 0, 0.7521], ["Cl", "9b", 0.0782, 0.3439, 0.5475], ["Cl", "9b", 0.0845, 0.6793, 0.0379]], "relaxed_in": "r²SCAN+rVV10", "starting_structure": "a calculated one from the Alexandria database"}, "ground_state": {"method": "r²SCAN+rVV10", "program": "dft", "energy_above_hull_meV_per_atom": 85, "magnetic_order": "none"}, "notes_on_the_results": {"notes": ["Without the coupling, neither edge is a threefold level that lies clear of the other bands, so no split-off energy is given.", "Spins at the valence edge: the band's two branches lie within 1 meV of each other. Near the zone-boundary point k = (0, 0, 1.5) they have no splitting that is linear in k, or one with a coefficient under 0.05 eV Å. The fit gives about 0.040, which is too small to be resolved here.", "Spins at the conduction edge: the band's two branches lie 38 meV apart. The edge lies 0.098 Å⁻¹ from the zone-boundary point k = (0, 0.5, 1), where time reversal makes them meet, and 13 meV lower than the band there. Near that point they part by 2αk, with a linear coefficient α of 0.25 eV Å roughly along [3 1 1] and next to nothing across it. The spins keep mostly to one axis, roughly along [1 3 −1]. Their component along it makes up 99% of their squared length, with each direction of k weighted by its splitting squared. The points that are equivalent to it, or nearly, have other axes, and over them all the share is 40%. Rashba's pattern makes up 54% of the spins' squared length, with the same weights.", "The remaining notes are on the crystal's structure and ground state.", "The crystal's relaxation moved far from the starting structure."]}, "run_times": {"this_property": ["r²SCAN single point, 2 runs (10 atoms): 6 s (50 k-points) and 15 s (5×5×5 k-mesh) on 4 vCPUs (Intel Xeon).", "r²SCAN single point with band energies, 2 runs (10 atoms, 50 k-points): 13 s (bands at 26 k-points) and 20 s (bands at 48 k-points) on 4 vCPUs (Intel Xeon).", "r²SCAN+SOC single point with band energies (10 atoms, 50 k-points, with a search for the band edges over many further k-points): 26 s on 16 vCPUs (Intel Xeon).", "Together these used 11 vCPU-minutes."]}}